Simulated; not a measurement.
{"formula": "PbIrBr6", "space_group": "C2/m", "property": "Mössbauer parameters", "of": {"nucleus": "193Ir"}, "method": {"name": "r²SCAN+rVV10", "program": "dft", "known_error": "These runs use's own PAW data, which differ from the ground state's."}, "notes": ["Spin–orbit coupling is left out, which can move the gradients at and beside Pb and Ir. In our tests it moved some heavy elements' by next to nothing, and Bi's in Bi₂Se₃ by over half."], "caution": "The crystal's structure or ground state is in some doubt; see the notes after the results.", "values": {"sites": {"Ir": {"isomer_shift_mm_per_s": -1.41, "quadrupole_splitting_mm_per_s": 2.66, "Vzz_1e21_V_per_m2": 16.6, "asymmetry": 0.51, "Vzz_axis": "along c"}}}, "structure": {"cell": {"a": 8.286, "b": 9.689, "c": 7.316, "beta": 116.34}, "sites": [["Pb", "2a", 0, 0, 0], ["Ir", "2c", 0, 0, 0.5], ["Br", "4i", 0.2724, 0, 0.4423], ["Br", "8j", 0.1309, 0.1801, 0.7664]], "relaxed_in": "r²SCAN+rVV10", "starting_structure": "a calculated one from the Alexandria database"}, "ground_state": {"method": "r²SCAN+rVV10", "program": "dft", "energy_above_hull_meV_per_atom": 80, "magnetic_order": "none"}, "notes_on_the_results": {"notes": ["The parameters are for atoms at rest. Velocities are for the γ ray of 73 keV. The splitting has the sign of eQVzz, for the ground level's tabulated quadrupole moment Q of +751 mb (Stone, IAEA, INDC(NDS)-0833, 2021).", "By Löwdin's projections in the DFT code, Ir's d orbitals hold 7.68 electrons, and dxy + dx²−y² − (dxz + dyz)/2 − dz² is +0.20, with z along the axis of Vzz. These counts move charge from anions to cations, so they compare only between sites with like neighbours, and to about 0.03 electron. A positive imbalance makes Vzz more positive, but uneven p orbitals, which aren't counted, often outweigh it.", "The isomer shift is against Ir metal, from the density at the nucleus by a straight line that is fitted to the measured shifts of 7 sites. So few sites make the known error itself unsure, and five of them are complex ions, which we calculated in salts of our own choice.", "The remaining notes are on the crystal's structure and ground state.", "In our runs, under 1% of the halogen-rich crystals that began from a measured structure were metals without moments. So the real crystal may distort, split its valences or take moments, and have a gap, though HSE06 seldom opened one in such a metal's own structure."]}, "run_times": {"this_property": ["r²SCAN+rVV10 single point with electric field gradients (8 atoms, 1,600 k-points): 2.2 min on 4 vCPUs (Intel Xeon).", "r²SCAN+rVV10 single point with electric field gradients on a coarser k-mesh as a check (8 atoms, 768 k-points): 78 s on 4 vCPUs (Intel Xeon).", "r²SCAN+rVV10 single point (8 atoms, 360 k-points): 20 s on 16 vCPUs (Intel Xeon).", "Together these used 19 vCPU-minutes."]}}